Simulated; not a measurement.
{"title": "H₂O breaking the last Ge–Si back bond of (*Si)Ge(OH)₃, on Si₀.₅Ge₀.₅(100)-(2×1), with one H on each dimer atom (after 2 H₂O), at site 5", "sort": "cleavage of the last back bond", "process": "chemical etching, by neutral molecules or atoms in a vacuum, with no ions, light or solvent", "equation": "(*Si)Ge(OH)₃ + H₂O(g) → *SiH + Ge(OH)₄(g)", "notation": "A star marks an atom that is bound to the rest of the solid, a dot a dangling bond, and (g) one molecule or atom in the gas.", "surface": "Si₀.₅Ge₀.₅(100)-(2×1), with one H on each dimer atom. On the reacting Ge atom, OH took the place of H. The surface had already been through (*Ge)(*Si)(*SiH)Ge(OH) + H₂O(g) → (*Ge)(*Si)Ge(OH)₂ + *SiH₂. Then came (*Ge)(*Si)Ge(OH)₂ + H₂O(g) → (*Si)Ge(OH)₃ + *GeH. Each earlier step gave the lowest such product that a search found, whatever its barrier.", "molecules": ["H₂O, water"], "series": [{"series": "A molecule breaks one of a surface atom's bonds (the etchant: H₂O; the surface: Si₀.₅Ge₀.₅(100)-(2×1), with one H on each dimer atom; the site: 5; the bond: to *Si (a back bond); the atom's end groups: (OH)₃; the atom's bonds to the solid: 1; the earlier steps: 2 × H₂O)", "what_changes": "the proton's relay", "here": "none"}, {"series": "A molecule breaks one of a surface atom's bonds (the etchant: H₂O; the proton's relay: none; the atom's end groups: (OH)₃; the atom's bonds to the solid: 1; the earlier steps: 2 × H₂O; the kind of bond: one to the solid)", "what_changes": "the surface and its site", "here": "Si₀.₅Ge₀.₅(100)-(2×1), with one H on each dimer atom; site 5; (*Si)Ge(OH)₃; bond to *Si (a back bond)"}, {"series": "A molecule breaks one of a surface atom's bonds (the etchant: H₂O; the proton's relay: none; the surface: Si₀.₅Ge₀.₅(100)-(2×1), with one H on each dimer atom; the site: 5; the atom's end groups at first: (OH); the kind of bond: one to the solid; the earlier steps' gas: H₂O)", "what_changes": "the number of earlier steps on that atom, and where an atom has unlike bonds the one that breaks", "here": "2, (*Si)Ge(OH)₃, bond to *Si (a back bond)"}], "method": {"slab": "The slab was cut from the bulk crystal, with 7 atomic layers and an H-capped back. The lowest 2 layers and their H are held. For this record DFT relaxed all but the 32 held atoms of the slab's 87 (Ge₂₈Si₂₈H₂₈O₃), in a periodic cell of 11.07 by 11.07 Å at 90° (1.22 nm²) that is 27.5 Å high. The cell's sides and the held atoms' places were set beforehand, with our DFT code, another plane-wave PAW code.", "dft": "Plane-wave PAW DFT in VASP 6.6.1, with a cutoff of 500 eV, a 2×2 mesh of k-points shifted from Γ by 0.5 and 0.5 of a step, Gaussian smearing of 0.01 eV and a dipole correction. Each gas is one molecule in a box, at the same cutoff. The PAW datasets are VASP's Ge_GW, Ge_d, H_GW, O_GW_new and Si, whose projectors are applied in real space on slabs. Of an element's two, the one with the d shell as valence is for its atoms in the bonds that the search named, those that leave, those bound to N, O or F before the step, and a gas's. Structures were converged on r²SCAN+rVV10's own forces, to 0.03 eV/Å unless a doubt says otherwise, by our optimiser, in which a learned potential only chooses the next point. Each energy is then a single point from a fresh start, with its total moment held at a whole number. Where a closed shell on a slab had orbitals that polarise easily, or a narrow gap, a start with opposed moments was tried too, and a triplet if that won, if the gap was narrow or, in r²SCAN+rVV10, if one atom had filled and empty levels close together. A molecule with a small gap was tried at other total moments. Other methods began from r²SCAN+rVV10's moments, and on a slab kept an open shell's total. The lowest state is given, and that search can miss a lower one. The values in HSE06-D3(BJ), rev-vdW-DF2 and RPBE are such single points on r²SCAN+rVV10's structures, and not those methods' own minima or saddles. RPBE has no dispersion term, so can put a state that dispersion binds, as it does a large adsorbed molecule, far too high. Short launches in RPBE start each run, seed its spins, and print the charges of r²SCAN+rVV10's orbitals, which they then hold still. Their energies and forces, of which VASP can warn, aren't used. HSE06's exact exchange is on VASP's coarser grid (PRECFOCK = Fast), which by an estimate puts about 1% of such cases off by 0.02 to 0.05 eV, or over 10% of a small value.", "search": "Paths were searched with the potential PET-MAD (PET-MAD-S 1.6, learned from r²SCAN without spin), with D3(BJ) added. From 1 choice of reacting atoms it relaxed 128 poses with the bonds half made, tried to climb from 23 of them to saddles, and drove the bonds from 10 other starts, and found 16 paths, repeats included. 6 of the lowest paths were then tried in DFT. The record gives one that runs downhill from the gas if there is one, and otherwise the lowest, preferring those without side reactions. Each saddle has a negative curvature in DFT, and was followed down on both sides. A lower path, or another reaction altogether, may exist. Any barrier between the gas and the path's start wasn't searched for in DFT. Beside those counts, a second search from 34 new starts, with another learned potential, offered DFT no further path. The lowest product was also sought by a second search, from new starts.", "clusters": "A value “on a cluster” is the slab's in HSE06-D3(BJ), plus the named method's less HSE06-D3(BJ)'s on H14GeO4Si4, which is cut from each structure around the reacting atoms, with H on its 8 cut bonds. A gas is its own cluster. Those runs are PySCF's, all-electron and scalar-relativistic (X2C), with density fitting and no counterpoise correction. The functionals are in x2c-TZVPPall with added diffuse functions, and the VV10 and rVV10 terms are evaluated on densities that were converged without them. CCSD(T) is on restricted Hartree–Fock orbitals in x2c-TZVPPall, with a frozen core, and without the empty natural orbitals that MP2 and HSE06 hardly fill. MP2 adds those orbitals and the step to x2c-QZVPPall with diffuse functions, without extrapolating. Whatever the cluster leaves out, such as most of a molecule's binding by dispersion, stays the hybrid's. As a test of the cut, the change from r²SCAN+rVV10 to HSE06-D3(BJ) in the barrier differs by 0.06 eV between cluster and slab, or 3% of that value. In six steps of deposition, ωB97M-V's values on a cluster lay a mean 0.07 eV (6%) from its values on the whole slab in our DFT code, mostly binding more, and 0.19 eV (25%) for one adsorption.", "zero_point_terms": "They are harmonic, from the vibrations of 15 atoms at and around the reacting bonds, with all the others held. DFT's are from central differences of 0.03 Å, which soften the turning of an X–H, so that a free H₂'s or HF's reads up to about 200i cm⁻¹. "}, "known_errors": ["Where 17 saddles from the same search were set against experiments, mostly for small molecules on silicon and metals, r²SCAN+rVV10's energy from the gas was off by 0.38 eV on average (70% of their mean size), and too low in 16. Against seven measured activation energies of eliminations from silanes, halodisilanes and germanes in the gas, r²SCAN+rVV10 with zero-point terms was off by 0.18 eV on average (8%), and missed our mark on the changes between like reactions (0.28 eV off, or about 100% of their mean size). On those molecules ωB97M-V (7%) and CCSD(T) (5%) met our marks. The highest step of one atom's removal didn't predict the measured activation energies of eight whole etches of Si and SiO₂, and missed our mark. Three of those, all by halogens or their atoms, had a stage for which no path to a stable product was found, and the other five were off by 0.8 eV on average (about 80%). These checks, and any counts of repeated searches, are from calculations in our DFT code, another code. The quickest 26 of 28 steps that were searched afresh in both codes had the same sort of outcome, though in one a search found only a part of the path. Their r²SCAN+rVV10 barriers and other energies differed by a mean 0.018 eV (under 2%), and by at most 0.05 eV but for two reaction energies (0.13 and 0.28 eV), whose searches probably found different products. The other 2 weren't compared.", "In a random 44 steps with a whole barrier, a harder search from another seed moved that by a mean 0.04 eV (3%), and lowered no highest saddle by over 0.05 eV, but in two it found only a barrier 0.3 or 0.5 eV (5 or 48%) higher. Of eight with a partial or stray path, it lowered one by 1.05 eV (75% of those barriers' mean). Of 11 with no barrier, it gave a saddle in one. ", "Energies are electronic ones, extrapolated to no smearing, with no zero-point, thermal or entropy terms and no spin–orbit coupling. They hold for this slab and coverage, and the slab's size wasn't varied for this case.", "A surface that earlier steps prepared may not be in its lowest form. ", "The earlier steps leave the group in a pit, where its neighbours' new atoms can press on it, and its leaving relieves that strain. "], "doubts": ["The alloy is one random arrangement, with each layer half Ge and every dimer Si–Ge, whereas Ge gathers at a real face.", "Some of these results are doubtful; see the notes after them."], "reacting_bonds": {"mechanism_searched": "The reacting Ge atom gains OH, and the Si atom from which it parts gains H.", "site_and_mechanism": "directly", "bonds_to_form": ["Ge54–O88", "Si43–H89"], "bonds_to_break": ["O88–H89", "Ge54–Si43"]}, "outcome": "One saddle was found on the path.", "values": [{"quantity": "barrier", "definition": "The energy of the saddle less that of the adsorbed complex. The path itself starts 0.15 eV above the latter, and no barrier between those two was calculated.", "eV": {"r²SCAN+rVV10": 1.98, "CCSD(T) on a cluster": 2.19, "HSE06-D3(BJ)": 1.99, "rev-vdW-DF2": 1.91, "RPBE": 1.8, "ωB97M-V on a cluster": 2.12}, "agreement": "The slab's 3 methods with dispersion span 0.08 eV, or 4% of r²SCAN+rVV10's value.", "zero_point_term_to_add_eV": {"r²SCAN+rVV10": -0.07}}, {"quantity": "saddle's energy from the gas", "definition": "The energy of the saddle less that of the reactants apart. It's negative where the saddle lies below the gas's level.", "eV": {"r²SCAN+rVV10": 1.49, "CCSD(T) on a cluster": 1.77, "HSE06-D3(BJ)": 1.55, "rev-vdW-DF2": 1.47, "RPBE": 1.64, "ωB97M-V on a cluster": 1.69}, "agreement": "The slab's 3 methods with dispersion agree on the sign, and span 0.08 eV, or 5% of r²SCAN+rVV10's value. RPBE, without dispersion, has the same sign as r²SCAN+rVV10.", "zero_point_term_to_add_eV": {"r²SCAN+rVV10": 0.03}}, {"quantity": "reverse barrier", "definition": "The energy of the saddle less that of the path's end.", "eV": {"r²SCAN+rVV10": 1.95, "CCSD(T) on a cluster": 2.29, "HSE06-D3(BJ)": 1.93, "rev-vdW-DF2": 1.81, "RPBE": 1.99, "ωB97M-V on a cluster": 2.17}, "agreement": "The slab's 3 methods with dispersion span 0.14 eV, or 7% of r²SCAN+rVV10's value.", "zero_point_term_to_add_eV": {"r²SCAN+rVV10": 0.04}}, {"quantity": "adsorption energy", "definition": "The energy of the adsorbed complex less that of the reactants apart. It's negative where the gas binds, before it reacts. Only places near the reacting sites were searched.", "eV": {"r²SCAN+rVV10": -0.5, "CCSD(T) on a cluster": -0.41, "HSE06-D3(BJ)": -0.44, "rev-vdW-DF2": -0.45, "RPBE": -0.16, "ωB97M-V on a cluster": -0.43}, "agreement": "The slab's 3 methods with dispersion agree on the sign, and span 0.06 eV, or 12% of r²SCAN+rVV10's value. RPBE, without dispersion, has the same sign as r²SCAN+rVV10.", "zero_point_term_to_add_eV": {"r²SCAN+rVV10": 0.1}}, {"quantity": "reaction energy", "definition": "The energy of the products apart less that of the reactants apart. It's negative where the step releases energy. The surface after was relaxed from this path's end, and may not be in its lowest form.", "eV": {"r²SCAN+rVV10": 0.05, "CCSD(T) on a cluster": 0.0, "HSE06-D3(BJ)": 0.17, "rev-vdW-DF2": 0.12, "RPBE": -0.67, "ωB97M-V on a cluster": 0.04}, "agreement": "The slab's 3 methods with dispersion agree on the sign, and span 0.12 eV. RPBE, without dispersion, has the opposite sign to r²SCAN+rVV10.", "zero_point_term_to_add_eV": {"r²SCAN+rVV10": -0.02}}, {"quantity": "reaction energy before anything leaves", "definition": "The energy of the path's end less that of the reactants apart.", "eV": {"r²SCAN+rVV10": -0.46, "CCSD(T) on a cluster": -0.52, "HSE06-D3(BJ)": -0.37, "rev-vdW-DF2": -0.35, "RPBE": -0.35, "ωB97M-V on a cluster": -0.48}, "agreement": "The slab's 3 methods with dispersion agree on the sign, and span 0.11 eV, or 24% of r²SCAN+rVV10's value. RPBE, without dispersion, has the same sign as r²SCAN+rVV10.", "zero_point_term_to_add_eV": {"r²SCAN+rVV10": -0.01}}, {"quantity": "desorption energy of what leaves", "definition": "The energy of the products apart less that of the path's end. It includes the surface's relaxation afterwards, and no barrier to it was searched for.", "eV": {"r²SCAN+rVV10": 0.52, "CCSD(T) on a cluster": 0.51, "HSE06-D3(BJ)": 0.55, "rev-vdW-DF2": 0.46, "RPBE": -0.32, "ωB97M-V on a cluster": 0.51}, "agreement": "The slab's 3 methods with dispersion agree on the sign, and span 0.09 eV, or 17% of r²SCAN+rVV10's value. RPBE, without dispersion, has the opposite sign to r²SCAN+rVV10.", "zero_point_term_to_add_eV": {"r²SCAN+rVV10": -0.01}}], "rate_constants": {"about": "log₁₀ of rates in s⁻¹ over one saddle at one site, by harmonic transition-state theory. Each takes its method's energies, and r²SCAN+rVV10's quantum vibrations of the atoms that the zero-point terms cover, with those under 50 cm⁻¹ raised to that. The spread is that of the methods with dispersion. It isn't the whole error, since tunnelling, other paths, anharmonic motion and the other atoms' entropy are left out. None is given where a barrier is too low for the theory, or from a molecule that the method binds by under 3kT. They haven't been checked against measurements, and aren't rates of growth or etching.", "tables": [{"of": "From the gas over the saddle. It's for a free site and an ideal gas at 1 Torr, and holds while adsorbed molecules mostly desorb again. None is given where they would mostly fill the site.", "rates": [{"celsius": 25, "log10_per_second": {"r²SCAN+rVV10": -23.2, "CCSD(T) on a cluster": -28.0, "HSE06-D3(BJ)": -24.3, "rev-vdW-DF2": -22.9, "RPBE": -25.9, "ωB97M-V on a cluster": -26.7}, "spread_in_decades": 5.1}, {"celsius": 250, "log10_per_second": {"r²SCAN+rVV10": -12.5, "CCSD(T) on a cluster": -15.2, "HSE06-D3(BJ)": -13.1, "rev-vdW-DF2": -12.3, "RPBE": -14.0, "ωB97M-V on a cluster": -14.5}, "spread_in_decades": 2.9}, {"celsius": 600, "log10_per_second": {"r²SCAN+rVV10": -6.7, "CCSD(T) on a cluster": -8.3, "HSE06-D3(BJ)": -7.1, "rev-vdW-DF2": -6.5, "RPBE": -7.6, "ωB97M-V on a cluster": -7.9}, "spread_in_decades": 1.8}]}, {"of": "From the adsorbed complex over the saddle. The molecule can desorb instead, so this doesn't rank gases by how readily they react.", "rates": [{"celsius": 25, "log10_per_second": {"r²SCAN+rVV10": -20.6, "CCSD(T) on a cluster": -24.0, "HSE06-D3(BJ)": -20.7, "rev-vdW-DF2": -19.4, "RPBE": null, "ωB97M-V on a cluster": -22.9}, "spread_in_decades": 4.6}, {"celsius": 250, "log10_per_second": {"r²SCAN+rVV10": -6.8, "CCSD(T) on a cluster": -8.7, "HSE06-D3(BJ)": -6.8, "rev-vdW-DF2": -6.1, "RPBE": null, "ωB97M-V on a cluster": -8.1}, "spread_in_decades": 2.6}, {"celsius": 600, "log10_per_second": {"r²SCAN+rVV10": 0.5, "CCSD(T) on a cluster": -0.6, "HSE06-D3(BJ)": 0.5, "rev-vdW-DF2": 1.0, "RPBE": null, "ωB97M-V on a cluster": -0.3}, "spread_in_decades": 1.6}]}, {"of": "Backwards from the path's end over the saddle. The molecule can desorb instead, so this doesn't rank gases by how readily they react.", "rates": [{"celsius": 25, "log10_per_second": {"r²SCAN+rVV10": -22.0, "CCSD(T) on a cluster": -27.7, "HSE06-D3(BJ)": -21.6, "rev-vdW-DF2": -19.6, "RPBE": null, "ωB97M-V on a cluster": -25.8}, "spread_in_decades": 8.1}, {"celsius": 250, "log10_per_second": {"r²SCAN+rVV10": -7.7, "CCSD(T) on a cluster": -11.0, "HSE06-D3(BJ)": -7.5, "rev-vdW-DF2": -6.3, "RPBE": null, "ωB97M-V on a cluster": -9.8}, "spread_in_decades": 4.7}, {"celsius": 600, "log10_per_second": {"r²SCAN+rVV10": -0.1, "CCSD(T) on a cluster": -2.1, "HSE06-D3(BJ)": 0.0, "rev-vdW-DF2": 0.7, "RPBE": null, "ωB97M-V on a cluster": -1.4}, "spread_in_decades": 2.8}]}]}, "notes": ["A separate search over sites and conformers found no product of this equation alone that lies more than 0.05 eV below this path's."], "states": {"about": "All of these are r²SCAN+rVV10's, unless a key names another method. An atom's number is its place in the cell, and a bonded neighbour is any atom within about 1.3 times the sum of the covalent radii, which at a saddle can be a mere contact. Energies count from the surface before the step, with any arriving gas far away. An imaginary wavenumber is from DFT's curvature along a direction that the optimiser's model gave, so its size is roughly a lower limit. Stiff vibrations are the harmonic ones above 1300 cm⁻¹, of the atoms around the reacting bonds alone. A slab's gap and edges are those of the whole thin slab at its k-points, surface states and underside included, so they aren't the material's own. Those points omit Γ, so they can overstate even the slab's gap, and serve only to compare states. Where a molecule has no bound empty level, its LUMO is a state of its box. The dipole is the whole cell's, and is positive where its positive end is on top. Bader's charges are left out where their basins were doubtful, and on a slab with covalent bonds between like atoms, where their signs can mislead. Hirshfeld's are on another scale, and are usually several times smaller. ", "in_order": [{"state": "the surface before the step", "is": "a minimum", "lengths_Å": {"Ge54–Si43": 2.39}, "stiff_vibrations_per_cm": [2141, 3698, 3778, 3782], "bonded_neighbours_Å": {"Si43": "Si51 2.35, Si34 2.37, Si35 2.39, Ge54 2.39", "Ge54": "O82 1.78, O85 1.79, O80 1.80, Si43 2.39"}, "hirshfeld_charges_e": {"Si43": 0.02, "Ge54": 0.43}, "gap_eV": {"r²SCAN+rVV10": 1.82, "HSE06-D3(BJ)": 2.22}, "band_edges_from_the_vacuum_eV": {"r²SCAN+rVV10": {"highest_filled": -5.02, "lowest_empty": -3.2}, "HSE06-D3(BJ)": {"highest_filled": -5.23, "lowest_empty": -3.02}}, "dipole_e_Å": 0.05}, {"state": "the arriving gas", "is": "a molecule of H₂O", "lengths_Å": {"O88–H89": 0.96}, "stiff_vibrations_per_cm": [1629, 3778, 3882], "bonded_neighbours_Å": {"O88": "H89 0.96, H90 0.96", "H89": "O88 0.96"}, "hirshfeld_charges_e": {"O88": -0.31, "H89": 0.15}, "homo_lumo_gap_eV": {"r²SCAN+rVV10": 7.19, "HSE06-D3(BJ)": 7.95}}, {"state": "the adsorbed complex", "is": "a minimum off the path, the lowest that was found with the gas whole, which may lie at another site", "energy_eV": -0.5, "lengths_Å": {"O88–H89": 0.96, "O88–H84": 1.83, "H90–O85": 1.94}, "stiff_vibrations_per_cm": [1613, 2161, 3449, 3567, 3688, 3785, 3831], "bonded_neighbours_Å": {"H84": "O82 0.98", "O85": "H87 0.97, Ge54 1.81", "O88": "H89 0.96, H90 0.97", "H89": "O88 0.96", "H90": "O88 0.97"}, "hirshfeld_charges_e": {"H84": 0.11, "O85": -0.28, "O88": -0.26, "H89": 0.15, "H90": 0.12}, "gap_eV": {"r²SCAN+rVV10": 1.81, "HSE06-D3(BJ)": 2.21}, "dipole_e_Å": -0.18}, {"state": "the path's start", "is": "a minimum", "energy_eV": -0.34, "lengths_Å": {"Ge54–O88": 3.37, "Si43–H89": 5.9, "O88–H89": 0.96, "Ge54–Si43": 2.44}}, {"state": "the saddle", "is": "a saddle", "energy_eV": 1.49, "lengths_Å": {"Ge54–O88": 1.95, "Si43–H89": 2.1, "O88–H89": 1.05, "Ge54–Si43": 3.47}, "angles_deg": {"H89–O88–Ge54": 97, "Si43–Ge54–O88": 63, "O88–H89–Si43": 158, "Ge54–Si43–H89": 41}, "imaginary_wavenumber_per_cm": 221, "stiff_vibrations_per_cm": [1404, 2150, 2155, 3450, 3598, 3755, 3789], "bonded_neighbours_Å": {"Si43": "Si51 2.34, Si35 2.38, Si34 2.39", "Ge54": "O85 1.75, O80 1.75, O82 1.75, O88 1.95", "O88": "H90 0.98, H89 1.05, Ge54 1.95", "H89": "O88 1.05"}, "hirshfeld_charges_e": {"Si43": -0.08, "Ge54": 0.62, "O88": -0.15, "H89": 0.07}, "gap_eV": {"r²SCAN+rVV10": 1.53, "HSE06-D3(BJ)": 1.94}, "dipole_e_Å": 0.2}, {"state": "the path's end", "is": "a minimum", "energy_eV": -0.46, "lengths_Å": {"Ge54–O88": 1.76, "Si43–H89": 1.49, "O88–H89": 4.11, "Ge54–Si43": 4.88}, "stiff_vibrations_per_cm": [2146, 2162, 3689, 3741, 3772, 3800], "bonded_neighbours_Å": {"Si43": "H89 1.49, Si51 2.33, Si35 2.35, Si34 2.37", "Ge54": "O80 1.76, O82 1.76, O85 1.76, O88 1.76", "O88": "H90 0.97, Ge54 1.76", "H89": "Si43 1.49"}, "hirshfeld_charges_e": {"Si43": 0.05, "Ge54": 0.62, "O88": -0.29, "H89": -0.07}, "gap_eV": {"r²SCAN+rVV10": 1.83, "HSE06-D3(BJ)": 2.24}, "dipole_e_Å": -0.04}, {"state": "the surface after the step", "is": "a minimum", "lengths_Å": {"Si43–H89": 1.49}, "stiff_vibrations_per_cm": [2162, 2179], "bonded_neighbours_Å": {"Si43": "H89 1.49, Si51 2.34, Si35 2.36, Si34 2.37", "H89": "Si43 1.49"}, "hirshfeld_charges_e": {"Si43": 0.05, "H89": -0.07}, "gap_eV": {"r²SCAN+rVV10": 1.83, "HSE06-D3(BJ)": 2.24}, "band_edges_from_the_vacuum_eV": {"r²SCAN+rVV10": {"highest_filled": -5.09, "lowest_empty": -3.26}, "HSE06-D3(BJ)": {"highest_filled": -5.28, "lowest_empty": -3.05}}, "dipole_e_Å": 0.01}, {"state": "the leaving gas", "is": "a molecule of GeH₄O₄", "lengths_Å": {"Ge54–O88": 1.76}, "stiff_vibrations_per_cm": [3805, 3809, 3811, 3813], "bonded_neighbours_Å": {"Ge54": "O80 1.76, O88 1.76, O82 1.76, O85 1.76", "O88": "H90 0.96, Ge54 1.76"}, "hirshfeld_charges_e": {"Ge54": 0.63, "O88": -0.32}, "homo_lumo_gap_eV": {"r²SCAN+rVV10": 6.62, "HSE06-D3(BJ)": 7.6}}]}, "structures": {"about": "Positions in Å of the reacting groups and the atoms that hold them, with the vacuum along +z. The minima and saddles are r²SCAN+rVV10's. The slab is periodic in its plane, so two bonded atoms may be printed a cell apart.", "the path's start": "Si34 5.52 8.30 12.71; Si35 2.71 11.01 12.50; Si43 4.14 9.82 13.98; Si51 5.12 11.64 15.11; Ge54 3.27 9.05 16.13; O80 4.59 7.91 16.63; H81 4.97 8.20 17.47; O82 3.32 10.46 17.24; H84 2.56 10.37 17.83; O85 1.76 8.33 16.74; H87 1.86 7.36 16.78; O88 2.83 5.75 16.60; H89 2.95 4.85 16.94; H90 3.68 6.21 16.72", "the saddle": "Si34 5.54 8.37 12.65; Si35 2.76 10.94 12.51; Si43 4.09 9.68 14.03; Si51 5.05 11.52 15.12; Ge54 3.27 8.71 17.25; O80 4.60 8.41 18.35; H81 4.75 9.18 18.92; O82 2.99 10.43 17.39; H84 2.14 10.66 16.97; O85 1.72 7.95 17.58; H87 1.63 7.09 17.15; O88 3.97 7.33 16.05; H89 4.04 7.93 15.19; H90 4.85 7.01 16.32", "the path's end": "Si34 5.56 8.30 12.62; Si35 2.73 11.05 12.40; Si43 4.17 9.82 13.79; Si51 5.03 11.54 15.11; Ge54 3.24 6.84 17.55; O80 3.94 6.16 19.00; H81 4.67 6.70 19.32; O82 4.48 7.84 16.82; H84 4.09 8.54 16.27; O85 1.83 7.87 17.79; H87 1.02 7.35 17.72; O88 2.68 5.46 16.60; H89 3.27 9.05 14.70; H90 3.08 4.64 16.92"}, "notes_on_the_results": {"doubts": ["Another proposed path, which might be lower, came to nothing in DFT. The path has a hump, at which no saddle was found."]}, "run_times": ["relaxations with the learned potential PET-MAD and D3(BJ), 2 runs (81 to 87 atoms): 46 to 443 s each on 8 vCPUs (AMD EPYC).", "search for the lowest product with the learned potential PET-MAD and D3(BJ), 3 runs (84 to 90 atoms): 100 to 473 s each on 16 vCPUs (AMD EPYC, Intel Xeon).", "search for the step's paths with the learned potential PET-MAD and D3(BJ) (90 atoms): 5,943 s on 16 vCPUs (AMD EPYC).", "starts for a second search with the learned potential PET-MAD and D3(BJ) (90 atoms): 371 s on 8 vCPUs (AMD EPYC).", "searches for saddles and their ends with a learned potential, and not DFT (90 atoms): 104 s on one shared H100.", "first guesses at the step's saddles with the learned potential PET-MAD and D3(BJ) (90 atoms): 474 s on 16 vCPUs (AMD EPYC).", "relaxations with a learned potential, and not DFT (81 atoms): 5 s on one shared H100.", "checks of the proposed structures with the learned potential PET-MAD and D3(BJ) (90 atoms): 69 s on 8 vCPUs (Intel Xeon).", "single points of a molecule or a capped cluster in HSE06-D3(BJ), ωB97M-V, r²SCAN+rVV10, in a triple-zeta basis, in PySCF, 7 runs (3 to 23 atoms): 12 to 242 s each on 8 vCPUs (AMD EPYC, Intel Xeon).", "CCSD(T) of a molecule or a capped cluster in a triple-zeta basis, with MP2 in a quadruple-zeta one, in PySCF, 4 runs (20 to 23 atoms): 815 to 2,343 s each on 16 vCPUs (AMD EPYC).", "CCSD(T) of a molecule or a capped cluster in a triple-zeta basis, with MP2 in a quadruple-zeta one, in PySCF, 3 runs (3 to 14 atoms): 6 to 92 s each on 8 vCPUs (AMD EPYC, Intel Xeon)."]}